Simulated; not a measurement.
{"formula": "BaYCuTe2S", "space_group": "Cmcm", "property": "refractive index and optical absorption", "method": {"name": "r²SCAN+rVV10 by independent particles, moved to HSE06's gap, without excitons, local fields, phonons or spin–orbit coupling", "program": "dft", "known_error": "In our tests on 54 crystals with direct gaps over 1.2 eV, it missed the refractive index measured below the gap by 3% on average, while Abbe numbers were about a quarter too high, and absorption near the edge was often only half the measured."}, "notes": ["If p, d or f levels of Te form a band edge, spin–orbit coupling mixes them, which can brighten a weak or forbidden transition, though not one that parity forbids, and can shrink the spread between polarisations.", "The onsets share the error of HSE06's gap. In our tests on 80 compounds of Cu or Ag, HSE06 missed the measured gap by 0.35 eV on average, and was usually too narrow.", "Coordinates of k are in the reciprocal axes of the conventional cell.", "The remaining notes are on the crystal's structure and ground state.", "r²SCAN+rVV10 puts Cu's and Ag's filled d levels too high, so such a compound's gap is typically 0.6 to 1.1 eV too narrow, and can close.", "With spin–orbit coupling a gap in r²SCAN+rVV10 is usually too narrow, so it needn't be nearer the real one than the gap without."], "caution": "Some of these results are doubtful; see the notes after them.", "structure": {"cell": {"a": 4.253, "b": 14.665, "c": 10.612}, "sites": [["Ba", "4c", 0, 0.2783, 0.25], ["Y", "4a", 0, 0, 0], ["Cu", "4c", 0, 0.5241, 0.25], ["Te", "8f", 0, 0.3586, 0.5625], ["S", "4c", 0, 0.9431, 0.25]], "relaxed_in": "r²SCAN+rVV10", "starting_structure": "a calculated one from the Open Quantum Materials Database"}, "values": {"refractive_index_at_long_wavelengths": 2.74, "electronic_permittivity": 7.5, "refractive_index_at_589_nm": 3.08, "refractive_index_at_589_nm_by_polarisation": {"along a": 3.1, "along b": 3.17, "along c": 2.98}, "birefringence_at_long_wavelengths": 0.052, "birefringence_at_589_nm": 0.19, "abbe_number": null, "onset_of_direct_absorption_at_1_per_μm_eV": 1.88, "onset_above_band_gap_eV": 0.65, "onset_of_direct_absorption_at_10_per_μm_eV": 2.94, "direct_absorption_at_589_nm_per_μm": 1.5, "efficiency_of_an_ideal_solar_cell_0.5_μm_thick_by_direct_absorption_percent": 14.1}, "ground_state": {"method": "r²SCAN+rVV10", "program": "dft", "energy_above_hull_meV_per_atom": 13, "magnetic_order": "none"}, "notes_on_the_results": {"notes": ["Every transition is moved up by 0.57 eV, which makes the least direct gap 1.79 eV, as in HSE06. The band gap in HSE06 is 1.24 eV, and without phonons nothing is absorbed between the two.", "The transition across r²SCAN+rVV10's least direct gap, at the zone-boundary point k = (0, 1, 0), is weak: its Kane energy 2|p|²/m is 0.14 eV, as a mean over polarisations (0.43 along a, 0.00 along b and 0.00 along c). The first transition at that point whose mean Kane energy is 1 eV or more lies 1.22 eV higher.", "Some polarisation reaches 1 per μm at 1.81 eV, and at 2.56 eV all of them do, a spread of 0.75 eV. By axis, it is first reached at 1.81 eV along a, 2.11 eV along b and 2.56 eV along c.", "Up to 9 eV, the mean ε₂, smoothed, has peaks of 10 at 4.1 eV and 8.7 at 5.9 eV.", "Light of 589 nm lies above the direct gap, so the index there is the real part of a complex one, which we haven't tested and which can change fast with the wavelength. The mean index rises by 0.2031 from 656 to 486 nm, for an Abbe number of 10.3, which doesn't count, since the crystal absorbs at or near those wavelengths.", "Sunlight (AM1.5G) offers 38.3 mA/cm² above the band gap of 1.24 eV, of which a film 500 nm thick on a mirror, with no reflection at its front, absorbs 16.7 by direct transitions. With only the radiative loss of a perfect absorber with that gap, a film's efficiency would be 14.1%. With so indirect a gap a real film also absorbs with a phonon's help, as silicon does, and could be far more efficient.", "Spin–orbit coupling, which is left out, narrows the least direct gap by 0.17 eV, and may move the onsets by as much. The absorption at 589 nm could then be much stronger."]}, "run_times": {"this_property": ["HSE06 single point with band energies (12 atoms, 81 k-points, bands at 5 k-points): 47 s on 16 vCPUs (AMD EPYC).", "HSE06 single point (12 atoms, 81 k-points): 2.3 min on 16 vCPUs (AMD EPYC).", "r²SCAN+rVV10 single point with independent-particle optics, 2 runs (12 atoms, 120 k-points): 48 s (1 k-point for the optics, 39 empty bands) and 10 min (80 empty bands) on 4 vCPUs (AMD EPYC).", "Together these used 93 vCPU-minutes."]}}